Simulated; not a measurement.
{"formula": "Cs2LiCeI6", "space_group": "Fm-3m", "property": "band gap", "method": {"name": "HSE06, without phonons or spin–orbit coupling", "program": "dft", "known_error": "We have no test on such magnets, and in our tests on 44 magnetic insulators of 3d metals HSE06 missed the measured gap by 0.7 eV on average."}, "notes": ["Spin–orbit coupling, which is left out, may narrow this gap.", "In our tests on 207 iodides, it took 0.2 eV off the gap in the median, and up to 0.5.", "The remaining notes are on the crystal's structure and ground state.", "r²SCAN+U can choose the wrong magnetic order, or give one to a crystal that really has none."], "caution": "The crystal's structure or ground state is in some doubt; see the notes after the results.", "values": {"band_gap_eV": 4.04, "gap_type": "direct", "valence_top_at": "Γ", "conduction_bottom_at": "Γ", "least_direct_gap_eV": 4.04, "band_gap_with_spin_orbit_eV": null, "sizes_of_the_largest_moments_within_atomic_spheres_μB": {"Ce": 1.0}}, "structure": {"cell": {"a": 12.201}, "sites": [["Cs", "8c", 0.25, 0.25, 0.25], ["Li", "4a", 0, 0, 0], ["Ce", "4b", 0.5, 0.5, 0.5], ["I", "24e", 0.2443, 0, 0]], "relaxed_in": "r²SCAN+U (U = 1 eV on Ce)", "starting_structure": "a calculated one from the Materials Project"}, "ground_state": {"method": "r²SCAN+U", "program": "dft", "energy_above_hull_meV_per_atom": 8, "band_gap_eV": 2.08, "band_gap_with_spin_orbit_eV": 2.01, "magnetic_order": "ferromagnetic", "kind_of_order_is_decided_in_this_method": false}, "notes_on_the_results": {"notes": ["Both edges belong to the majority spin.", "HSE06 with spin–orbit coupling isn't set up here for magnets. The change that the coupling makes in r²SCAN+U would leave a gap of 3.98 eV, but what it does to this partly filled shell there needn't hold in HSE06.", "The remaining notes are on the crystal's structure and ground state.", "The competing phase LiI in space group P6_3mc has its ions in tetrahedra, and isn't the usual form, which is rock salt.", "The magnetic order is undecided, since the lowest states are too close to rank with confidence. The spins lie 8.6 Å or more apart and hardly couple, so they would be paramagnetic at all but the lowest temperatures."]}, "run_times": {"this_property": ["HSE06 single point with band energies (10 atoms, 16 k-points, bands at 2 k-points, spin-polarised): 90 s on 16 vCPUs (Intel Xeon)."]}}